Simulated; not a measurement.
{"film": "amorphous In–Ga–Zn oxide (In:Ga:Zn = 3:2:1)", "defect": "one H in an oxygen vacancy", "method": "Plane-wave PAW DFT in VASP 6.6.1, with the potentials In_d, Ga_d_GW, Zn, O and H, at 450 eV, in a periodic amorphous cell of about 72 metal atoms, made self-consistent at the one k-point (¼, ¼, ¼). Each run begins with a rough one in PBEsol, which in a charged cell gives a BRMIX warning, as it starts from neutral atoms. Every run is a single point at a structure that r²SCAN relaxed in our DFT code, in a cell that a learned potential had quenched. A defect's structure is a minimum from a search about one site. It needn't be the lowest there, nor its charge the stable one. The cell has one defect for about 100 O, and a uniform background cancels any charge. Its O are matched to the perfect film's by the least movement, which also names any vacant site, and a distance from the defect is from the nearest of that site and its H. r²SCAN and LAK are meta-GGAs, and HSE06 is a screened hybrid. A quadrupole coupling, as NMR sees it, is C_Q = eQV_zz/h, where V_zz is the largest principal value in size of the electric field gradient at the nucleus, with the atoms at rest and no spin. η is that tensor's asymmetry, from 0 to 1, and near 1 the sign of C_Q means little. Q is 2.85783 for ²H, −25.58 for ¹⁷O, 772 for ¹¹⁵In, 107 for ⁷¹Ga and 122 for ⁶⁷Zn, in mb (Pyykkö, Mol. Phys. 116, 1328, 2018), the last good to 8%. The cores are frozen, so their polarisation is left out. The atoms described are any H, any hydroxyl's O, the nearest metal to any H on metal and, where electrons are trapped, the nearby metal or pair of metals whose spheres gain most s electrons in r²SCAN. Beside an H, those must also match the metals that hold the electrons in our DFT code. If that leaves no O or no metal, the most changed one is added, which is that within 4 Å whose 1s level the defect moves most, up or down. In, Ga and Zn count as bonded to O within 2.65, 2.35 and 2.5 Å, and to H within 2.45, 2.2 and 2.25, and H to O within 1.3.", "film's_making": "The film is modelled by 8 cubic, periodic and stoichiometric cells of 174 atoms, with no surface and no hydrogen of their own. A learned potential cooled each from a melt, at 10 K/ps from 1,900 to 700 K, at no pressure. r²SCAN relaxed the cells to zero pressure, though a cube keeps a shear stress of about 1 GPa, and aged them: it put a vacancy (neutral, and +2) or a proton at each O, or a hydride beside each metal atom, relaxed, undid that and relaxed again, and kept any form that was over 0.04 eV lower with no O–O or metal–metal bond. A wider search can still find lower ones. A sputtered or ALD film isn't made so, and its structure may differ.", "known_errors": "Against PySCF's r²SCAN with all electrons in 11 small molecules, the gradients at In, Ga and Zn were on average 10 to 12% too small with the usual potentials, and 2 to 4% with semicore ones, which free the next s and p shells. With either they were about 4% too small at O, and 3% too large at H. In four cells of amorphous InGaZnO₄, semicore potentials raised In's by 10%, Ga's by 9% and Zn's by 4%. No value here is corrected for that. In five defects' cells with the usual potentials, a cutoff of 600 eV or four k-points moved an element's in r²SCAN by under 1% on average. No larger cell was tried, and no second code has repeated a film.", "lab_check": "Against seven measured couplings of Zn, Ga and O in crystalline oxides and hydroxides, r²SCAN's median miss was 20%, which misses our bar of 15%, LAK's 20% and HSE06's 18%. r²SCAN's were 20 to 26% too small at three Ga, 43% at the one Zn, and up to 17% too large at three O. With semicore potentials, which we tried afterwards, its median miss was 18%. We found none at In or H, or in a film.", "series": "Quadrupole couplings: single H atoms in oxygen vacancies in amorphous In–Ga–Zn oxide (In:Ga:Zn = 3:2:1)", "cell": {"name": "cell 2, site 82", "atoms_with_no_defect": "In36 Ga24 Zn12 O102", "side_Å": 13.08, "film's_density_g/cm³": 6.15}, "charge": "−1", "hydrogen_is": "H on metal", "metals_about_the_vacant_site_in_the_perfect_film": "In2Zn", "atoms_within_4_Å_of_the_defect_or_described_below,_by_their_numbers_in_this_cell,_xyz_in_Å": "the vacant site: 0.44 -0.44 0.43; H 173: 0.00 0.00 0.00; In 3: -0.36 -1.26 -1.19; Zn 67: 0.60 1.80 0.61; In 1: -0.19 -2.25 2.03; O 139: -1.26 1.91 1.08; O 107: 2.63 0.88 0.01; O 142: -0.53 -0.38 2.96; O 162: 1.61 -0.86 -2.07; Ga 57: 2.97 -0.73 -0.76; O 87: -2.34 -0.51 -1.79; O 172: -0.63 -3.21 -0.37; O 93: 0.84 2.93 -1.02; Ga 38: -1.69 0.99 2.59; O 166: 3.22 -2.32 0.14; In 10: 1.57 -3.80 0.38; O 153: -2.02 2.23 -1.90; O 72: 1.99 2.54 1.82; O 101: -0.15 1.27 -3.47; Ga 44: -0.40 2.90 -2.34; O 102: 3.54 -0.69 2.56; Zn 69: 1.83 1.01 -3.26; O 131: -2.21 -2.86 2.03; Ga 46: -2.14 0.76 -3.24", "about_this_form": ["In r²SCAN this form's highest filled level lies over the conduction edge or within 0.3 eV of it, so in a larger cell the band may take its electrons.", "Its H is bonded as at charge +1, and metals nearby trap the two further electrons. Except in Ga-rich films with no In, such forms nearly always lie over their site's form at +1 in HSE06, even with the Fermi level at the conduction edge."], "nuclei": [{"nucleus": "²H of atom 173", "is": "an H on metal", "neighbours_(and_how_many_O_each_metal_has)": "In at 1.77 Å (4 O), Zn at 1.99 Å (4 O); nearest O at 2.53 and 2.76 Å", "C_Q_MHz": {"r²SCAN": 0.065, "LAK": 0.068, "HSE06": 0.067}, "η": {"r²SCAN": 0.08, "LAK": 0.08, "HSE06": 0.09}}, {"nucleus": "¹⁷O of atom 172", "is": "the most changed O within 4 Å", "neighbours_(and_how_many_O_each_metal_has)": "In at 2.13 Å (4 O), In at 2.25 Å (5 O), In at 2.27 Å (5 O), In at 2.39 Å (6 O), In at 2.63 Å (4 O)", "from_the_defect_Å": 3.08, "in_the_perfect_film": "In at 2.12 Å (6 O), In at 2.22 Å (5 O), In at 2.24 Å (5 O), In at 2.30 Å (5 O)", "moved_from_there_Å": 0.68, "in_the_perfect_film_in_r²SCAN": {"C_Q_MHz": -2.23, "η": 0.41}, "C_Q_MHz": {"r²SCAN": -2.95, "LAK": -2.91, "HSE06": -3.21}, "η": {"r²SCAN": 0.93, "LAK": 0.97, "HSE06": 0.99}}, {"nucleus": "¹¹⁵In of atom 3", "is": "the nearest metal to an H on metal", "neighbours": "O at 2.13, 2.19, 2.20 and 2.30 Å; H at 1.77 Å; nearest metal Ga at 2.92 Å", "from_the_defect_Å": 1.77, "in_the_perfect_film": "O at 2.04, 2.13, 2.13, 2.22 and 2.24 Å; nearest metal Ga at 2.92 Å", "moved_from_there_Å": 0.21, "in_the_perfect_film_in_r²SCAN": {"C_Q_MHz": -256, "η": 0.52}, "C_Q_MHz": {"r²SCAN": -317, "LAK": -314, "HSE06": -333}, "η": {"r²SCAN": 0.15, "LAK": 0.14, "HSE06": 0.14}}, {"nucleus": "¹¹⁵In of atom 1", "is": "a metal with a share of the trapped electrons", "neighbours": "O at 2.11, 2.12, 2.23 and 2.63 Å; nearest metal In at 2.86 Å", "from_the_defect_Å": 2.5, "in_the_perfect_film": "O at 2.07, 2.10, 2.11, 2.11 and 2.22 Å; nearest metal Zn at 2.94 Å", "moved_from_there_Å": 0.54, "s_electrons_gained_in_r²SCAN": 0.18, "in_the_perfect_film_in_r²SCAN": {"C_Q_MHz": 247, "η": 0.2}, "C_Q_MHz": {"r²SCAN": -328, "LAK": -343, "HSE06": -352}, "η": {"r²SCAN": 0.59, "LAK": 0.56, "HSE06": 0.58}}, {"nucleus": "¹¹⁵In of atom 10", "is": "a metal with a share of the trapped electrons", "neighbours": "O at 2.21, 2.24, 2.27, 2.37, 2.39 and 2.41 Å; nearest metal In at 2.86 Å", "from_the_defect_Å": 3.55, "in_the_perfect_film": "O at 2.12, 2.16, 2.16, 2.18, 2.24 and 2.27 Å; nearest metal Ga at 2.95 Å", "moved_from_there_Å": 0.25, "s_electrons_gained_in_r²SCAN": 0.05, "in_the_perfect_film_in_r²SCAN": {"C_Q_MHz": 157, "η": 0.81}, "C_Q_MHz": {"r²SCAN": 144, "LAK": 149, "HSE06": 155}, "η": {"r²SCAN": 0.9, "LAK": 0.97, "HSE06": 0.93}}], "other_atoms_within_4_Å": {"columns": "the atom (and its neighbours), its distance from the defect in Å, C_Q in MHz in the perfect film in r²SCAN, the same here in r²SCAN, LAK and HSE06, and η here in r²SCAN", "rows": ["Zn 67 (4 O and 1 H, was 5 O) 1.99 13.9 22.1 22.4 22.6 0.78", "O 139 (InGaZn) 2.53 5.21 5.43 5.09 5.60 0.14", "O 107 (In2GaZn) 2.59 4.42 -3.44 -3.30 -3.57 0.75", "O 142 (InGaZn) 2.72 3.90 4.59 4.24 4.73 0.61", "O 162 (In2GaZn) 2.76 1.52 1.68 1.59 1.81 0.83", "Ga 57 (4 O) 2.81 -22.4 -17.3 -17.5 -18.1 0.33", "O 87 (InGa2Zn, was InGa2) 2.99 3.55 2.40 2.21 2.51 0.67", "O 93 (InGaZn) 3.21 -5.20 -5.31 -5.01 -5.55 0.77", "Ga 38 (4 O) 3.25 11.7 -10.9 -10.9 -11.4 0.80", "O 166 (In2Ga2) 3.37 -2.85 -2.98 -2.84 -3.13 0.59", "O 153 (InGa2) 3.56 5.43 5.53 5.12 5.77 0.17", "O 72 (InGaZn) 3.63 -3.65 3.48 3.12 3.68 0.92", "O 101 (InGa2Zn) 3.70 3.46 3.34 3.14 3.48 0.69", "Ga 44 (4 O) 3.75 28.1 29.1 29.4 30.3 0.29", "O 102 (InGaZn) 3.77 -3.60 -3.48 -3.22 -3.70 0.60", "Zn 69 (4 O) 3.87 24.3 24.1 24.8 24.7 0.33", "O 131 (In3) 3.93 5.02 4.60 4.11 4.92 0.44", "Ga 46 (5 O) 3.95 11.1 14.5 14.8 15.1 0.61"]}, "run_times": ["r²SCAN ground state, with core levels and field gradients, in VASP, 2 runs (174 atoms): 671 to 892 s each on 16 vCPUs (AMD EPYC, Intel Xeon).", "LAK ground state, with core levels and field gradients, in VASP (174 atoms): 572 s on 16 vCPUs (Intel Xeon).", "HSE06 ground state, with core levels and field gradients, in VASP (174 atoms): 3,666 s on 16 vCPUs (Intel Xeon)."]}